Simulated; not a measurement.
{"formula": "FeRh", "space_group": "Pm-3m", "property": "optical response and colour of a metal", "method": {"name": "r²SCAN", "program": "dft", "known_error": "In our tests on 21 metals, its reflectance near 633 nm missed the measured one by 4 percentage points in the median, but by 19 to 28 in copper, TiN and AuAl₂, and in an earlier test by 38 in VN."}, "notes": ["The spectrum is that of independent particles, without local fields or spin–orbit coupling. The free electrons' damping isn't calculated, but taken as 0.1 eV. The transitions between bands are smeared by 0.1 eV, and their lifetimes, which would smooth peaks and dips, are left out.", "A reflectance is a flat surface's at normal incidence, and the colour is that of its mirror reflection in daylight. They and ε are means over polarisations. The film is free-standing and has that mean ε, and the sunlight is AM1.5G. The sphere is far smaller than the wavelength, and a value for a range is a mean over photon energy. The dip is the lowest clear local minimum from 390 to 750 nm, and its place is only rough.", "These are the figures of the magnetic order that is given, and can change much with that order. The plasma energy and colour can be far off if the moments are false.", "The lowest plasmon is taken as the first energy at which ε₁ rises through zero with an ε₂ under 2, or under 5 if that zero is sharp. The strongest peak of energy loss can lie far higher. Over 8 eV ε₁ often grazes zero, so the plasmon can be many eV wide, and another zero could have counted. Its energy hasn't been tested against measurement.", "The remaining notes are on the crystal's structure and ground state.", "r²SCAN can give a metal moments that are too large, or that the real one lacks, and can choose the wrong order."], "caution": "The crystal's structure or ground state is in some doubt; see the notes after the results.", "values": {"unscreened_plasma_energy_of_free_electrons_eV": 5.63, "lowest_plasmon_eV": 8.62, "interband_onset_eV": null, "reflectance_percent": {"450 nm": 59, "550 nm": 56, "633 nm": 56, "650 nm": 57}, "permittivity_at_633_nm": {"ε1": 4.8, "ε2": 27}, "dip_in_reflectance": {"wavelength_nm": 580, "reflectance_percent": 54}, "interband_ε2": {"0.5 eV": 15, "0.75 eV": 19, "1 eV": 22, "1.25 eV": 19, "1.5 eV": 20, "2 eV": 25, "3 eV": 25, "5 eV": 6.6}, "colour_CIELAB": {"L*": 80, "a*": -1, "b*": -3, "C*": 3}, "sunlight_absorbed_by_an_opaque_piece_percent": 41, "daylight_through_a_10_nm_film_percent": 15, "absorption_of_a_small_sphere_in_water_um2_per_um3": {"400 to 700 nm": 9.2, "700 to 1350 nm": 5.0}, "mean_interband_ε2_from_800_to_2500_nm": 19}, "structure": {"cell": {"a": 2.992}, "sites": [["Fe", "1a", 0, 0, 0], ["Rh", "1b", 0.5, 0.5, 0.5]], "relaxed_in": "r²SCAN", "starting_structure": "a measured one from the Crystallography Open Database"}, "ground_state": {"method": "r²SCAN", "program": "dft", "energy_above_hull_meV_per_atom": 0, "magnetic_order": "ferromagnetic"}, "notes_on_the_results": {"notes": ["The mean ε₁ first rises through zero at 1.17 eV, but with an ε₂ of 22 that is too damped to count as a plasmon. The lowest zero that is sharp, or has little loss, is the plasmon at 8.62 eV.", "Up to 8 eV, the mean ε₂ of the transitions between bands has local peaks of 22 at 1.0 eV, 32 at 1.8 eV, 30 at 2.4 eV and 4.3 at 7.3 eV. It is already over 1 at 0.3 eV, the lowest energy that is looked at, so no onset is given. A clear window, in which it stays under 1 just above the plasmon, is looked for only where the plasmon lies under 5 eV.", "Between 0.5 and 5 eV, a small sphere of it in water absorbs with its most prominent peak at 4.28 eV, where its cross-section for each volume is 49 μm² per μm³ and ε is −5.3 + 9.1i. By 5 eV that cross-section has risen further, to 71. The sphere's plasmon needs ε₁ near −3.5 and a small ε₂.", "The remaining notes are on the crystal's structure and ground state.", "The ground state leaves out spin–orbit coupling, which is strong on Rh, and can change or remove the moments, and with them the order and any gap."]}, "run_times": {"this_property": ["r²SCAN single point with independent-particle optics (2 atoms, 8,788 k-points, 20 empty bands, spin-polarised): 4.7 min on 4 vCPUs (Intel Xeon)."]}}